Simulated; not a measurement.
{"formula": "HfOS", "space_group": "P2_13", "property": "effective masses", "method": {"name": "r²SCAN without spin–orbit coupling or phonons, as the bare bands' conductivity masses, averaged over each edge's carriers at 300 K", "program": "The DFT code and BoltzTraP2 26.3.1", "known_error": "In our tests against HSE06 with spin–orbit coupling, r²SCAN's mean masses were 8% off for the electrons of 12 semiconductors and 13% off for the holes of nine, which were mostly too light."}, "notes": ["The distance to the next band is the least at one k-point, among the states within 0.1 eV of the edge.", "Spin–orbit coupling splits a degenerate valence top, and in our tests on nine cubic crystals made the holes' density-of-states mass 1.8 times lighter.", "Coordinates of k are in the reciprocal axes of the conventional cell.", "The remaining notes are on the crystal's structure and ground state.", "The gap in r²SCAN is typically 20 to 30% too narrow, by our tests.", "With spin–orbit coupling a gap in r²SCAN is usually too narrow, so it needn't be nearer the real one than the gap without."], "caution": "The crystal's structure or ground state is in some doubt; see the notes after the results.", "structure": {"cell": {"a": 5.681}, "sites": [["Hf", "4a", 0.32, 0.32, 0.32], ["O", "4a", 0.9048, 0.9048, 0.9048], ["S", "4a", 0.5812, 0.5812, 0.5812]], "relaxed_in": "r²SCAN", "starting_structure": "a calculated one from the Materials Project"}, "values": {"electron_mass_mₑ": 1.3, "electron_density_of_states_mass_mₑ": 4.3, "effective_density_of_conduction_states_at_300_K_per_cm3": 2.2e+20, "conduction_bottom_at": "near k = (0.4, 0.4, 0.4)", "distance_to_the_next_conduction_band_eV": 0.0, "hole_mass_mₑ": 1.3, "hole_density_of_states_mass_mₑ": 2.5, "effective_density_of_valence_states_at_300_K_per_cm3": 9.8e+19, "valence_top_at": "Γ", "distance_to_the_next_valence_band_eV": 0.0}, "ground_state": {"method": "r²SCAN", "program": "dft", "energy_above_hull_meV_per_atom": 0, "magnetic_order": "none"}, "notes_on_the_results": {"notes": ["Three bands meet at the valence top.", "The remaining notes are on the crystal's structure and ground state.", "Learned potentials relaxed some other structures of this formula and put them higher, and DFT didn't calculate them, so one may still be lower."]}, "run_times": {"this_property": ["r²SCAN single point with band energies, 3 runs (12 atoms, 54 k-points): from 5 s (bands at 1 k-point) to 32 s (bands at 101 k-points) on 4 vCPUs (AMD EPYC), summing to 48 s.", "r²SCAN single point with band energies, 4 runs (12 atoms, 54 k-points): from 9 s (bands at 127 k-points) to 26 s (bands at 320 k-points) on 16 vCPUs (AMD EPYC), summing to 70 s.", "BoltzTraP2, band interpolation and Boltzmann transport (12 atoms, 7 bands, 399 irreducible k-points): 13 s on 4 vCPUs (Intel Xeon).", "Together these used 23 vCPU-minutes."]}}